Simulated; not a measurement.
{"formula": "La3IrAl3Sn2", "space_group": "P-62m", "property": "plasma frequency and Fermi velocity", "method": {"name": "r²SCAN", "program": "The DFT code and BoltzTraP2 26.3.1", "known_error": "In our tests on 28 metals, its plasma frequencies missed the measured ones by 13% in the median and were mostly too high, most of all in the magnets Fe and FeSn, at 1.7 and 2.6 times the measured."}, "notes": ["BoltzTraP2 interpolated the bands from 96 irreducible k-points. The sums over the Fermi surface are at 300 K, without spin–orbit coupling. The plasma frequency is Drude's, unscreened. All electrons are taken to have one mean free path λ, which isn't calculated. Correlations that make electrons heavier are left out."], "values": {"plasma_frequency_eV": 2.58, "rms_fermi_velocity_1e5_m_per_s": 4.82, "resistivity_times_mean_free_path_1e-16_ohm_m2": 36.3, "lowest_plasma_frequency_eV": 2.4, "highest_plasma_frequency_eV": 2.89, "resistivity_times_mean_free_path_along_best_axis_1e-16_ohm_m2": 26.1, "resistivity_times_mean_free_path_along_worst_axis_1e-16_ohm_m2": 45.0}, "structure": {"cell": {"a": 7.572, "c": 4.492}, "sites": [["La", "3f", 0.3941, 0, 0], ["Ir", "1a", 0, 0, 0], ["Al", "3g", 0.7906, 0, 0.5], ["Sn", "2d", "1/3", "2/3", 0.5]], "relaxed_in": "r²SCAN", "starting_structure": "a calculated one from the Alexandria database"}, "ground_state": {"method": "r²SCAN", "program": "dft", "energy_above_hull_meV_per_atom": 105, "magnetic_order": "none"}, "notes_on_the_results": {"notes": ["The plasma frequency is 2.40 eV in the ab plane and 2.89 along c, with a root mean square of 2.58. On their own k-mesh, these sums have 0.27 states per eV and atom at the Fermi level.", "The resistivity times λ is 45.0 × 10⁻¹⁶ Ω m² in the ab plane and 26.1 along c, with a harmonic mean of 36.3."]}, "run_times": {"this_property": ["r²SCAN single point with band energies (9 atoms, 243 k-points, bands at 42 k-points): 23 s on 4 vCPUs (AMD EPYC).", "r²SCAN single point with band energies, 2 runs (9 atoms, 243 k-points): 11 s (bands at 96 k-points) and 23 s (bands at 320 k-points) on 16 vCPUs.", "BoltzTraP2, band interpolation and Boltzmann transport, 2 runs (9 atoms, 5 bands): 3 s (42 irreducible k-points) and 3 s (96 irreducible k-points) on 4 vCPUs (Intel Xeon).", "Together these used 11 vCPU-minutes."]}}